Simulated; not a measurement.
{"formula": "Hg7InS6Cl5", "space_group": "P-1", "property": "relaxed structure and ground state", "method": {"name": "AM05", "program": "VASP 6.6.1", "in_general": "The crystal is relaxed with density functional theory in VASP, a plane-wave PAW code, using AM05, a GGA functional, with spin. DFT starts from a learned potential's guess (PET-MAD or PET-OMat) where that lies near the starting structure, and from the starting structure too where the guess goes far. A few collinear magnetic orders are tried wherever a moment survives, and the relaxation keeps the starting symmetry unless such an order lowers it. All this is at 0 K, for perfectly ordered crystals, without zero-point energy, spin–orbit coupling, a Hubbard U or long-range dispersion forces. VASP gives the energies, forces and stresses, and our own optimiser moves the atoms and the cell, with the stress corrected for the finite cutoff."}, "structure": {"cell": {"a": 7.547, "b": 10.965, "c": 14.009, "alpha": 110.67, "beta": 107.21, "gamma": 90.71}, "sites": [["Hg", "1a", 0, 0, 0], ["Hg", "1h", 0.5, 0.5, 0.5], ["Hg", "2i", 0.0296, 0.4002, 0.6635], ["Hg", "2i", 0.2368, 0.392, 0.9452], ["Hg", "2i", 0.2525, 0.104, 0.5716], ["Hg", "2i", 0.3189, 0.7199, 0.9443], ["Hg", "2i", 0.3872, 0.9686, 0.2252], ["Hg", "2i", 0.3692, 0.4528, 0.225], ["In", "2i", 0.1034, 0.8519, 0.6761], ["S", "2i", 0.0615, 0.5163, 0.8525], ["S", "2i", 0.1386, 0.2762, 0.5185], ["S", "2i", 0.1424, 0.8436, 0.0661], ["S", "2i", 0.3511, 0.608, 0.3873], ["S", "2i", 0.3618, 0.2789, 0.0629], ["S", "2i", 0.3741, 0.9229, 0.6093], ["Cl", "2i", 0.0378, 0.939, 0.3288], ["Cl", "2i", 0.1474, 0.2044, 0.2544], ["Cl", "2i", 0.2348, 0.636, 0.6573], ["Cl", "2i", 0.3161, 0.9538, 0.8664], ["Cl", "2i", 0.5116, 0.3388, 0.8447]], "relaxed_in": "AM05", "starting_structure": "a measured one from the Crystallography Open Database", "before_relaxation": {"space_group": "P-1", "cell": {"a": 7.374, "b": 10.452, "c": 13.752, "alpha": 109.41, "beta": 105.26, "gamma": 93.75}, "sites": [["Hg", "1a", 0, 0, 0], ["Hg", "1h", 0.5, 0.5, 0.5], ["Hg", "2i", 0.0148, 0.3855, 0.6596], ["Hg", "2i", 0.2109, 0.3607, 0.9411], ["Hg", "2i", 0.2867, 0.1203, 0.5649], ["Hg", "2i", 0.3077, 0.7033, 0.9374], ["Hg", "2i", 0.3717, 0.9579, 0.2282], ["Hg", "2i", 0.3756, 0.4559, 0.2281], ["In", "2i", 0.1152, 0.8596, 0.675], ["S", "2i", 0.0421, 0.4943, 0.851], ["S", "2i", 0.1317, 0.2855, 0.5098], ["S", "2i", 0.1322, 0.8337, 0.0635], ["S", "2i", 0.3645, 0.6214, 0.3912], ["S", "2i", 0.3704, 0.2683, 0.071], ["S", "2i", 0.3945, 0.9292, 0.6024], ["Cl", "2i", 0.0248, 0.9227, 0.3256], ["Cl", "2i", 0.1414, 0.2077, 0.2518], ["Cl", "2i", 0.2512, 0.6418, 0.6649], ["Cl", "2i", 0.3202, 0.9719, 0.8652], ["Cl", "2i", 0.4873, 0.3219, 0.8307]]}}, "values": {"volume_Å3_per_atom": 27.03, "density_g_per_cm3": 6.11, "band_gap_eV": 1.67, "least_direct_gap_eV": 1.67, "magnetic_order": "none"}, "measured": ["Measured at an unlisted temperature: a = 7.374 Å, b = 10.452 Å, c = 13.752 Å, α = 109.41°, β = 105.26° and γ = 93.75° (Liu et al., Inorganic Chemistry, 2012; COD 4328966). The relaxed volume is 8.1% larger. In the measured cell, the relaxed fractional coordinates put the farthest atom 0.35 Å from its measured place."], "notes_on_the_results": {"notes": ["Relaxed Hg₇InS₆Cl₅: space group P-1, 38 atoms in the primitive cell, 27.03 Å³ per atom, 6.11 g/cm³", "Neighbours: Hg1 and Hg2 have 2 S at 2.34 to 2.35 Å (180° apart). Hg3 has 3 S (1 at 2.39, 1 at 2.43 and 1 at 2.74 Å, the nearest two 154° apart) and 1 Cl at 3.04 Å [HgS₃Cl, with angles of 84 to 154°]. Hg4 has 2 S at 2.36 and 2.39 Å (166° apart) and 1 Cl at 2.79 Å [HgS₂Cl, flat, with angles of 94, 100 and 166°]. Hg5 has 2 S at 2.35 and 2.36 Å (174° apart) and 2 Cl at 3.04 and 3.13 Å [HgS₂Cl₂, with angles of 81 to 174°; 1 more Cl at 3.69 Å]. Hg6 has 3 S (1 at 2.44, 1 at 2.51 and 1 at 2.61 Å) and 2 Cl at 3.12 and 3.15 Å [1 more Cl at 3.64 Å]. Hg7 has 2 S at 2.36 and 2.37 Å (174° apart) and 4 Cl at 3.13 to 3.43 Å. Hg8 has 3 S (1 at 2.35, 1 at 2.38 and 1 at 3.17 Å, the nearest two 173° apart) and 1 Cl at 3.01 Å [HgS₃Cl, with angles of 81 to 173°; 2 more Cl at 3.30 to 3.39 Å]. In has 4 Cl at 2.50 to 2.55 Å and 2 S at 2.65 and 2.69 Å [InCl₄S₂ octahedron, angles 86 to 96°]. S1 has 4 Hg (3 at 2.36 to 2.61 and 1 at 3.17 Å). S2 and S6 have 2 Hg at 2.35 to 2.39 Å (101 to 102° apart) and 1 In at 2.65 to 2.69 Å. S3 and S5 have 3 Hg at 2.35 to 2.51 Å. S4 has 3 Hg (1 at 2.34, 1 at 2.35 and 1 at 2.74 Å, the nearest two 97° apart). Cl1 and Cl4 have 1 In at 2.50 to 2.55 Å and 2 Hg at 3.04 to 3.13 Å. Cl2 and Cl3 have 1 In at 2.53 to 2.54 Å and 1 Hg at 3.04 to 3.15 Å (In–Cl–Hg 106 to 123°). Cl5 has 5 Hg at 2.79 to 3.38 Å. The shortest Hg–Hg distance is 3.52 Å and Hg–In 3.85 Å.", "Elemental S couldn't be calculated in AM05, so there is no formation energy.", "Elemental Cl couldn't be calculated in AM05, so there is no formation energy.", "Magnetism: no moments survive from a start with parallel spins.", "Band gap (AM05): 1.67 eV, direct, at Γ."]}, "run_times": {"this_calculation": ["The learned potential PET-MAD, first guess at the structure, which DFT may not use (38 atoms): 15 s on 4 vCPUs (AMD EPYC).", "VASP, AM05 single point (38 atoms, 8 k-points, spin-polarised, light settings): 3.1 h on 32 vCPUs (AMD EPYC).", "The learned potential PET-OMat, finite-difference Hessian to precondition DFT's relaxation, 2 runs (38 atoms): 15 to 17 s each on 4 vCPUs (Intel Xeon).", "VASP, AM05 relaxation, 2 runs (38 atoms): 71 min (8 k-points, 9 steps) and 94 min (24 k-points, 3 steps) on 32 vCPUs.", "VASP, AM05 single point with band energies (38 atoms, 12 k-points, bands at 80 k-points): 65 min on 32 vCPUs (AMD EPYC).", "Together these used 223 vCPU-hours."]}}